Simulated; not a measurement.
{"defect": "interstitial O", "place": "0.9 Å from the electrode's outer plane at interface 1", "stack": "monoclinic HfO₂(001) between TiN(111) electrodes", "series": ["Interstitial O, in a stack of monoclinic HfO₂(001) between TiN(111) electrodes, by its depth", "Interstitial O at the interface, for monoclinic HfO₂ between electrodes, by the electrode", "Interstitials at interface 1, in a stack of monoclinic HfO₂(001) between TiN(111) electrodes, by the element"], "model": "The clean cell has 356 atoms and an area of 159 Å², with sides of 15.3 and 10.4 Å. It repeats the electrode and the oxide with no vacuum, so it's a shorted capacitor with two interfaces, whose outer planes of metal are 18.3 Å apart. The electrode is 7 atomic planes of rock-salt TiN(111), ending in Ti. It's strained by +2.5% and 0.0% in the plane, to fit the oxide, which has r²SCAN's lattice. The oxide has its exact formula, with no further oxygen for the electrode. From interface 1 to 2, its planes of 12 cations have 12, 24, 24, 24, 24, 24 and 12 O atoms before, between and after them. The learned potential PET-MAD annealed its faces from 2200 K, with springs that kept the electrode whole and the layers from mixing. r²SCAN took the lowest of 3 such stacks, tried 28 local disturbances on it (none of the last round lowered it by over 0.06 eV), and relaxed its atoms and period. It is one model, and a real interface has many structures.", "method": "Plane-wave PAW DFT, with waves that fade out about a cutoff of 510 eV and end at 561, a shifted 2×2×1 k-mesh and 0.2 eV of Gaussian smearing, extrapolated to none. The meta-GGA r²SCAN relaxed all the atoms. The screened hybrid HSE06, the meta-GGA LAK and the GGA PBEsol are single points on its structures. Each functional's last run had a search for lower electronic states, and a free spin unless a note says otherwise. A hybrid gives the oxide the widest gap of these, and is the least suited to the metal. The learned potential PET-MAD tried it in 14 voids of this region, and relaxed 30 more starts around the best. r²SCAN relaxed 5 of the resulting forms. Before r²SCAN's lowest form was chosen, another learned potential relaxed 64 distortions of the best so far, and r²SCAN relaxed 3 of the new forms that it gave. The lattice is the clean stack's. Every formation energy includes r²SCAN's step to a 4×4×1 mesh, which is +0.01 eV. The oxide's band edges are its bulk's in the same functional, lined up by the potential at its inner atoms. The cell is neutral, so any charge on the defect comes from the electrodes, whose Fermi level sets it. Every value is for this cell's 6.3 × 10¹³ defects per cm², with no correction to a lone defect. Inside the oxide that density favours smaller charges, lowers a positive defect's levels and raises a negative one's. No value has vibrations or temperature.", "known_errors": "Against 10 measured barriers for electrons, in stacks with stoichiometric interfaces, HSE06 was 1.34 eV off on average (42% of their size), mostly too low. That failed our check, as it did no better between like cases than predicting no change. Against 8 measured barriers for electrons, in stacks with oxidised interfaces, HSE06 was 0.80 eV off on average (25% of their size), mostly too low. That failed our check, as it did no better between like cases than predicting no change. A defect's shift of the barrier had the measured sign in 9 of 9 cases in HSE06, as a median over sites, though 7 of those medians were under 0.1 eV. No formation energy or size of a shift was checked. Where this model's barriers differ from a real gate's, a defect inside the oxide can take another charge there, and its energy differs by about its charge times that. In r²SCAN, doubling the cell's area (at one k-point) lowered the formation energies of charged defects inside the oxide by 0.07 to 0.21 eV in HfO₂ (four cases, averaging 3.5% of their mean size) and by 0.4 to 0.5 eV in SiO₂ (three, 23%). It moved two in amorphous Al₂O₃ by −0.1 and +0.7 eV, the second of which had rebuilt the small cell's glass, and two at an interface by up to 0.06 eV. A harder search, from other random starts, agreed within 0.02 eV in 22 of 23 sampled cases, and lowered one O vacancy in a glass by 1.4 eV (23%). Both used only PET-MAD. Further starts from another learned potential lowered 5 of 50 cases by over 0.1 eV, by a median of 0.4 eV (19%) and up to 4.8, and the method says whether this case had those. No search annealed, so a lower form can still be missed, above all in a glass.", "notes": ["In PBEsol the oxide's inner atoms hold a little charge at the Fermi level, in the tails of the electrode's states or in states of their own.", "In HSE06 the spins of far atoms differ from the clean stack's, which adds noise to that energy."], "conventions": "A formation energy exchanges atoms with O₂ molecules. Edges and peaks count from the Fermi level, and the near atoms' places from the defect, with z rising through the oxide from interface 1 to 2. The barrier runs from the Fermi level to the oxide's conduction edge. The bands' shift fades towards a far electrode because the two are shorted. The barrier's shift follows that of the bands back to the nearer interface, and a positive one raises the electrode's effective work function.", "formation_energy_eV": {"HSE06": -5.06, "LAK": -5.16, "r²SCAN": -5.35, "PBEsol": -5.13}, "electron_barrier_of_the_clean_interface_eV": {"HSE06": 0.73, "LAK": 0.58, "r²SCAN": 0.5, "PBEsol": 0.34}, "shift_of_that_barrier_eV": {"HSE06": 0.04, "LAK": 0.04, "r²SCAN": 0.04, "PBEsol": 0.04}, "agreement_of_the_functionals": {"formation_energy": "the same sign in all, with a spread of 0.29 eV, or 6% of its mean size", "shift_of_the_barrier": "the same sign in all, with a spread of 0.00 eV"}, "relaxed_structure": {"r²SCAN": {"bonds_angstrom": {"O357": {"Hf158": 1.97, "Ti129": 2.01, "Ti126": 2.03, "Ti125": 2.09}}, "largest_move_of_a_host_atom_angstrom": {"within 5 Å": 0.21, "beyond": 0.06}, "near_atoms_angstrom": {"O357": [0.0, 0.0, 0.0], "Hf158": [-0.92, 0.62, 1.63], "Ti129": [1.45, -0.95, -1.02], "Ti126": [-0.01, 1.75, -1.03], "Ti125": [-1.61, -0.96, -0.92], "O170": [0.55, -0.59, 2.38], "N109": [1.46, 0.81, -2.11], "N105": [-1.61, 0.8, -2.08], "N108": [-0.1, -1.76, -2.13], "O145": [-1.6, 2.3, 0.33], "O152": [1.4, 2.54, 0.3], "O144": [2.96, -0.18, 0.46], "O151": [1.34, -2.67, 0.34], "O146": [-1.57, -2.78, 0.32], "Ti87": [-0.11, -0.06, -3.3], "Hf163": [2.23, -1.68, 1.89], "Ti130": [2.99, 1.64, -0.92]}}}, "other_minima_without_the_electronic_search": {"r²SCAN": [{"eV_higher": 0.11, "bonded_to": "two Hf and one Ti"}, {"eV_higher": 0.24, "bonded_to": "three Ti and one Hf"}, {"eV_higher": 0.3, "bonded_to": "three Ti and two Hf"}, {"eV_higher": 0.35, "bonded_to": "three Ti and one Hf"}]}, "electrons": {"HSE06": {"oxide_edges_nearest_the_defect_in_the_clean_stack_eV": {"valence": -4.95, "conduction": 0.73}, "bader_electrons_gained_by_the_electrode": -0.86, "bader_charges": {"O357": -1.38, "Hf158": 2.0, "Ti129": 1.84, "Ti126": 1.87, "Ti125": 1.51}, "their_changes_from_the_clean_stack": {"Hf158": 0.45, "Ti129": 0.2, "Ti126": 0.38, "Ti125": 0.19}, "spin_on_the_near_atoms_muB": 0.23, "shift_of_the_oxide's_bands_eV_by_distance_from_that_interface": {"4 Å": 0.01, "7 Å": 0.03, "9 Å": 0.04, "12 Å": 0.03, "14 Å": 0.02}}, "LAK": {"oxide_edges_nearest_the_defect_in_the_clean_stack_eV": {"valence": -4.22, "conduction": 0.58}, "bader_electrons_gained_by_the_electrode": -0.78, "bader_charges": {"O357": -1.38, "Hf158": 1.96, "Ti129": 1.86, "Ti126": 1.89, "Ti125": 1.53}, "their_changes_from_the_clean_stack": {"Hf158": 0.52, "Ti129": 0.19, "Ti126": 0.36, "Ti125": 0.16}, "spin_on_the_near_atoms_muB": 0.0, "shift_of_the_oxide's_bands_eV_by_distance_from_that_interface": {"4 Å": 0.01, "7 Å": 0.03, "9 Å": 0.03, "12 Å": 0.03, "14 Å": 0.02}}, "r²SCAN": {"oxide_edges_nearest_the_defect_in_the_clean_stack_eV": {"valence": -4.09, "conduction": 0.5}, "bader_electrons_gained_by_the_electrode": -0.8, "bader_charges": {"O357": -1.35, "Hf158": 1.97, "Ti129": 1.8, "Ti126": 1.83, "Ti125": 1.48}, "their_changes_from_the_clean_stack": {"Hf158": 0.46, "Ti129": 0.2, "Ti126": 0.35, "Ti125": 0.18}, "spin_on_the_near_atoms_muB": 0.0, "shift_of_the_oxide's_bands_eV_by_distance_from_that_interface": {"4 Å": 0.01, "7 Å": 0.03, "9 Å": 0.03, "12 Å": 0.03, "14 Å": 0.02}}, "PBEsol": {"oxide_edges_nearest_the_defect_in_the_clean_stack_eV": {"valence": -3.63, "conduction": 0.34}, "bader_electrons_gained_by_the_electrode": -0.79, "bader_charges": {"O357": -1.3, "Hf158": 1.92, "Ti129": 1.71, "Ti126": 1.74, "Ti125": 1.4}, "their_changes_from_the_clean_stack": {"Hf158": 0.41, "Ti129": 0.2, "Ti126": 0.33, "Ti125": 0.2}, "spin_on_the_near_atoms_muB": 0.0, "shift_of_the_oxide's_bands_eV_by_distance_from_that_interface": {"4 Å": 0.01, "7 Å": 0.03, "9 Å": 0.03, "12 Å": 0.03, "14 Å": 0.02}}}, "run_times": ["survey of an interstitial's places with the learned potential PET-MAD (357 atoms): 228 s on 16 vCPUs (AMD EPYC).", "search of the defect's forms with the learned potential PET-MAD (357 atoms): 453 s on 16 vCPUs (AMD EPYC).", "relaxation with r²SCAN, 9 runs (356 to 357 atoms): 173 to 2,530 s each on 32 vCPUs (AMD EPYC, Intel Xeon).", "single point with r²SCAN, 2 runs (356 to 357 atoms): 2,033 to 2,931 s each on 32 vCPUs (AMD EPYC).", "relaxations with a learned potential, and not DFT (357 atoms): 12 s on one shared H100.", "single point with r²SCAN, 2 runs (356 to 357 atoms): 126 to 140 s each on one H200.", "single point with HSE06, 2 runs (356 to 357 atoms): 1,513 to 3,213 s each on one H200.", "single point with LAK, 2 runs (356 to 357 atoms): 3,292 to 3,915 s each on 32 vCPUs (AMD EPYC).", "single point with PBEsol, 2 runs (356 to 357 atoms): 675 to 956 s each on 32 vCPUs (AMD EPYC)."]}